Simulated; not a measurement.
{"formula": "Ti4VIn3", "space_group": "P4/mmm", "property": "surface energy and work function", "of": {"face": "(2 0 1)", "terminations": ["Ti, with In at 0.21 Å, Ti at 0.43 Å, In at 0.63 Å, Ti at 0.84 Å and V at 1.00 Å beneath it as cut", "In, with Ti at 0.22 Å and V at 0.37 Å beneath it as cut"]}, "method": {"name": "r²SCAN on a slab", "program": "dft"}, "notes": ["The cut breaks 26.1 Ti–In (2.95 to 2.97 Å), 8.7 Ti–Ti (3.15 to 3.18 Å), 8.7 Ti–V (2.64 to 2.65 Å), 6.5 In–In (3.16 Å) and 2.2 V–V (3.16 Å) bonds per nm², for the two new faces together.", "The slab's two sides differ, so its energy and stress are their means, and any pair of numbers is in the order of the terminations.", "The slab is bare and stoichiometric. A learned potential (PET-OMat) chose its cut and starting positions, from which r²SCAN relaxed it, with its middle held.", "The remaining notes are on the crystal's structure and ground state.", "r²SCAN can give a metal moments that are too large, or that the real one lacks, and can choose the wrong order."], "caution": "Some of these results are doubtful; see the notes after them.", "structure": {"cell": {"a": 3.151, "c": 14.565}, "sites": [["Ti", "2g", 0, 0, 0.0979], ["Ti", "2g", 0, 0, 0.3648], ["V", "1c", 0.5, 0.5, 0], ["In", "1d", 0.5, 0.5, 0.5], ["In", "2h", 0.5, 0.5, 0.2317]], "relaxed_in": "r²SCAN", "starting_structure": "a calculated one from the Alexandria database", "slab": {"atoms": 64, "thickness_A": 12.6, "surface_cell": {"a": 3.14, "b": 29.3, "gamma": 90.0}}}, "values": {"mean_surface_energy_J_per_m2": null, "work_function_eV": null}, "ground_state": {"method": "r²SCAN", "program": "dft", "energy_above_hull_meV_per_atom": 35, "magnetic_order": "ferrimagnetic", "kind_of_order_is_decided_in_this_method": false}, "notes_on_the_results": {"notes": ["The slab, or the cell that it's set against, may not have kept the crystal's state of spins and orbitals. So its figures are unreliable, and none is given as a value.", "The remaining notes are on the crystal's structure and ground state.", "In its magnetic order, a distortion strains the crystal by up to 0.4%, which is averaged out in the structure that is given."], "on_the_method": {"known_error": "None applies, since it gives no value."}}, "run_times": {"this_property": ["The learned potential PET-OMat, first guess at the structure, which DFT may not use (32 atoms): 10 s on 4 vCPUs (AMD EPYC).", "The learned potential PET-OMat, screening and relaxations of candidate slabs, 3 runs (at most 96 atoms): from 49 s (1 face) to 2.5 min (3 faces) on 16 vCPUs, summing to 4.5 min.", "r²SCAN relaxation in a fixed cell, 5 runs (spin-polarised, cell with vacuum): from 3.4 min (32 atoms, 72 k-points, 4 steps) to 26 min (64 atoms, 24 k-points, 9 steps) on 16 vCPUs, summing to 79 min.", "r²SCAN single point, 8 runs (spin-polarised): from 2.4 min (32 atoms, 162 k-points, cell with vacuum) to 12 min (64 atoms, 36 k-points, cell with vacuum) on 16 vCPUs, summing to 50 min.", "Together these used 36 vCPU-hours.", "These runs were for 5 cuts of its faces together."]}}